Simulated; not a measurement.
{"formula": "La6AsP2S3", "space_group": "C2/m", "property": "Bader charges", "method": {"name": "r²SCAN+rVV10, with Bader's analysis of the density", "program": "our DFT code", "known_error": "In our tests on over 100 crystals, our DFT code's and VASP's mean charges of an element differed by 0.01 e in the median, and by about 0.3 e at most, in perchlorates, where our DFT code's match a calculation with all the electrons."}, "notes": ["A Bader charge is not an oxidation state: in a salt it's usually smaller, and in an alloy it also counts how the atoms share the space.", "Our own script averages the atoms' charges, and gives any maximum of the density on a bond between two like atoms of a non-metal or metalloid to those atoms.", "Electrons between the atoms, as in an electride, count as an atom's unless the density has a maximum there."], "values": {"mean_charges_e": {"La": 1.65, "As": -1.75, "P": -1.83, "S": -1.49}, "mean_basin_volumes_Å3": {"La": 22.6, "As": 33.5, "P": 31.8, "S": 29.5}}, "structure": {"cell": {"a": 18.416, "b": 4.235, "c": 8.451, "beta": 102.91}, "sites": [["La", "4i", 0.1678, 0, 0.0881], ["La", "4i", 0.1681, 0, 0.5806], ["La", "4i", 0.4984, 0, 0.7469], ["As", "2a", 0, 0, 0], ["P", "4i", 0.3331, 0, 0.6664], ["S", "2c", 0, 0, 0.5], ["S", "4i", 0.334, 0, 0.1667]], "relaxed_in": "r²SCAN+rVV10", "starting_structure": "a calculated one from the Alexandria database"}, "ground_state": {"method": "r²SCAN+rVV10", "program": "our DFT code", "energy_above_hull_meV_per_atom": 2, "magnetic_order": "none"}, "run_times": {"this_property": ["Our DFT code, r²SCAN+rVV10 single point with Bader charges (12 atoms, 288 k-points): 23 s on 16 vCPUs (AMD EPYC)."]}}